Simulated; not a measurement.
{"material": "amorphous Mg₀.₉P₀.₁O₁.₁₅ on GaN", "family": "amorphous insulators on GaN and silicon carbide", "design": {"channel": "GaN", "host": "Mg", "guest": "P", "share": 0.1, "nitrogen": 0}, "what": "one periodic stack of amorphous Mg₀.₉P₀.₁O₁.₁₅ and GaN(0001), with two interfaces", "formula": "Ga120Mg56H18N120O80P6", "method": "Quenched from the melt with the learned potential PET-MAD, and partly relaxed in r²SCAN with the channel's inner planes held. The barriers use this stack's line-up, HSE06 edges for the channel, and dielectric-dependent PBE0 edges for the vibrating glass. The channel is two mirrored halves, whose backs are capped with hydrogen and face each other across a gap.", "check_against_measurements": {"summary": "Barriers for holes were compared with 18 photoemission values from three groups, mostly of simple oxides on GaN. A change of insulator within one group's values was 0.63 eV off, against 1.03 eV for predicting no change, but among the metal oxides alone it was hardly better than predicting no change. Barriers for electrons failed the same check (1.6 eV off, no better than no change), and oxynitrides, the interface's own dipole and the other properties are unchecked.", "properties": {"barrier for holes": {"bar": "missed, with an error in a change of 0.63 eV, where 0.5 was allowed and predicting no change gives 1.03", "least_change_taken_as_resolved": "0.65 eV"}}, "failed": {"barrier for electrons": "an error in a change of 1.63 eV, against a bar of 0.50 and 1.60 for predicting no change"}}, "known_limit": "Against 12 measured cases on GaN and SiC, ten of this method's conduction edges were within about 0.8 eV, as often high as low. MgO's was about 3 eV too low, and that of an oxide of Al and Ti 1.5 eV too high. So a change in the barrier for electrons between insulators was no better than predicting none.", "caveats": ["By our own rule, a cell is partly crystallised if its cations' strongest Bragg peak is over half a perfect crystal's. Glassy ones have 0.15 to 0.4 of it, and some lie between.", "The hybrid's gaps of these glasses can miss those of real films by about 2 eV either way. Silica's is 9.9 eV against a measured 8.9 (Afanas'ev and Stesmans, 2000), and MgO's barriers on GaN are 2.3 eV for holes and 0.1 for electrons, against a measured 1.2 and 2.8 (Supardan and colleagues, 2019)."], "why_null": "On GaN, this method put the conduction edge about 3 eV too low for MgO, and 1.5 eV too high for an oxide of Al and Ti, so it gives no barrier for electrons for insulators like those.", "against_photoemission": "This very pair wasn't compared. In the check's MgO on GaN, the insulator's conduction edge over the channel's valence edge is 2.91 eV below one group's measured value, and the barrier for holes is 1.12 eV above one group's measured value. This design may miss by another amount.", "quench_ps": 13.8, "partly_crystallised": false, "strongest_bragg_peak_of_the_cations": 0.347, "barriers_ev": {"electrons": null, "holes": 2.45}, "r2scan_gap_at_one_k_point_ev": 2.381, "largest_force_left_ev_angstrom": 0.827, "structure_from_learned_potential": {"lattice_angstrom": [[9.567, 5.524, 0.0], [-9.567, 5.524, 0.0], [0.0, 0.0, 46.396]], "sites_fractional": [["Ga", 0.9986, 0.4954, 0.6039], ["Ga", 0.1643, 0.8298, 0.6065], ["Ga", 0.9985, 0.9947, 0.6053], ["Ga", 0.1625, 0.3299, 0.6024], ["Ga", 0.3255, 0.6599, 0.6025], ["Ga", 0.3343, 0.1695, 0.6059], ["Ga", 0.495, 0.5014, 0.6035], ["Ga", 0.6663, 0.8322, 0.6072], ["Ga", 0.4944, 0.9967, 0.6064], ["Ga", 0.6668, 0.3303, 0.606], ["Ga", 0.8332, 0.6586, 0.6075], ["Ga", 0.8313, 0.1615, 0.6046], ["N", 0.1635, 0.6644, 0.5894], ["N", 0.3303, 0.0002, 0.5914], ["N", 0.165, 0.1641, 0.591], ["N", 0.3304, 0.4925, 0.5875], ["N", 0.4977, 0.8294, 0.5917], ["N", 0.5015, 0.3367, 0.5915], ["N", 0.667, 0.6652, 0.5925], ["N", 0.8312, 0.9939, 0.5906], ["N", 0.6618, 0.1619, 0.5907], ["N", 0.83, 0.4958, 0.5905], ["N", 0.996, 0.8254, 0.591], ["N", 0.997, 0.3277, 0.5895], ["Ga", 0.166, 0.6667, 0.5485], ["Ga", 0.3328, 0.9997, 0.5497], ["Ga", 0.1666, 0.166, 0.5492], ["Ga", 0.3332, 0.4993, 0.5472], ["Ga", 0.5005, 0.8335, 0.5496], ["Ga", 0.5004, 0.3337, 0.5495], ["Ga", 0.6678, 0.6672, 0.55], ["Ga", 0.8332, 0.9991, 0.5493], ["Ga", 0.6659, 0.1662, 0.5494], ["Ga", 0.8325, 0.4998, 0.5493], ["Ga", 0.9994, 0.8316, 0.5497], ["Ga", 0.9994, 0.3327, 0.5484], ["N", 0.0, 0.5, 0.535], ["N", 0.1667, 0.8333, 0.535], ["N", 0.0, 0.0, 0.535], ["N", 0.1667, 0.3333, 0.535], ["N", 0.3333, 0.6667, 0.535], ["N", 0.3333, 0.1667, 0.535], ["N", 0.5, 0.5, 0.535], ["N", 0.6667, 0.8333, 0.535], ["N", 0.5, 0.0, 0.535], ["N", 0.6667, 0.3333, 0.535], ["N", 0.8333, 0.6667, 0.535], ["N", 0.8333, 0.1667, 0.535], ["Ga", 0.0, 0.5, 0.4928], ["Ga", 0.1667, 0.8333, 0.4928], ["Ga", 0.0, 0.0, 0.4928], ["Ga", 0.1667, 0.3333, 0.4928], ["Ga", 0.3333, 0.6667, 0.4928], ["Ga", 0.3333, 0.1667, 0.4928], ["Ga", 0.5, 0.5, 0.4928], ["Ga", 0.6667, 0.8333, 0.4928], ["Ga", 0.5, 0.0, 0.4928], ["Ga", 0.6667, 0.3333, 0.4928], ["Ga", 0.8333, 0.6667, 0.4928], ["Ga", 0.8333, 0.1667, 0.4928], ["N", 0.1667, 0.6667, 0.479], ["N", 0.3333, 1.0, 0.479], ["N", 0.1667, 0.1667, 0.479], ["N", 0.3333, 0.5, 0.479], ["N", 0.5, 0.8333, 0.479], ["N", 0.5, 0.3333, 0.479], ["N", 0.6667, 0.6667, 0.479], ["N", 0.8333, 1.0, 0.479], ["N", 0.6667, 0.1667, 0.479], ["N", 0.8333, 0.5, 0.479], ["N", 0.0, 0.8333, 0.479], ["N", 1.0, 0.3333, 0.479], ["Ga", 0.1667, 0.6667, 0.4368], ["Ga", 0.3333, 1.0, 0.4368], ["Ga", 0.1667, 0.1667, 0.4368], ["Ga", 0.3333, 0.5, 0.4368], ["Ga", 0.5, 0.8333, 0.4368], ["Ga", 0.5, 0.3333, 0.4368], ["Ga", 0.6667, 0.6667, 0.4368], ["Ga", 0.8333, 1.0, 0.4368], ["Ga", 0.6667, 0.1667, 0.4368], ["Ga", 0.8333, 0.5, 0.4368], ["Ga", 0.0, 0.8333, 0.4368], ["Ga", 1.0, 0.3333, 0.4368], ["N", 0.0, 0.5, 0.423], ["N", 0.1667, 0.8333, 0.423], ["N", 0.0, 0.0, 0.423], ["N", 0.1667, 0.3333, 0.423], ["N", 0.3333, 0.6667, 0.423], ["N", 0.3333, 0.1667, 0.423], ["N", 0.5, 0.5, 0.423], ["N", 0.6667, 0.8333, 0.423], ["N", 0.5, 0.0, 0.423], ["N", 0.6667, 0.3333, 0.423], ["N", 0.8333, 0.6667, 0.423], ["N", 0.8333, 0.1667, 0.423], ["Ga", 0.0, 0.5, 0.3808], ["Ga", 0.1667, 0.8333, 0.3808], ["Ga", 0.0, 0.0, 0.3808], ["Ga", 0.1667, 0.3333, 0.3808], ["Ga", 0.3333, 0.6667, 0.3808], ["Ga", 0.3333, 0.1667, 0.3808], ["Ga", 0.5, 0.5, 0.3808], ["Ga", 0.6667, 0.8333, 0.3808], ["Ga", 0.5, 0.0, 0.3808], ["Ga", 0.6667, 0.3333, 0.3808], ["Ga", 0.8333, 0.6667, 0.3808], ["Ga", 0.8333, 0.1667, 0.3808], ["N", 0.1667, 0.6667, 0.367], ["N", 0.3333, 1.0, 0.367], ["N", 0.1667, 0.1667, 0.367], ["N", 0.3333, 0.5, 0.367], ["N", 0.5, 0.8333, 0.367], ["N", 0.5, 0.3333, 0.367], ["N", 0.6667, 0.6667, 0.367], ["N", 0.8333, 1.0, 0.367], ["N", 0.6667, 0.1667, 0.367], ["N", 0.8333, 0.5, 0.367], ["N", 0.0, 0.8333, 0.367], ["N", 1.0, 0.3333, 0.367], ["H", 0.3333, 1.0, 0.345], ["H", 0.1667, 0.1667, 0.345], ["H", 0.3333, 0.5, 0.345], ["H", 0.5, 0.8333, 0.345], ["H", 0.6667, 0.6667, 0.345], ["H", 0.6667, 0.1667, 0.345], ["H", 0.8333, 0.5, 0.345], ["H", 0.0, 0.8333, 0.345], ["H", 1.0, 0.3333, 0.345], ["Ga", 0.0047, 0.5061, 0.0005], ["Ga", 0.1708, 0.8386, 0.999], ["Ga", 0.999, 0.0018, 0.0004], ["Ga", 0.1671, 0.3334, 0.0003], ["Ga", 0.3362, 0.668, 0.0003], ["Ga", 0.3324, 0.1677, 0.9997], ["Ga", 0.5023, 0.4993, 0.0], ["Ga", 0.6677, 0.8334, 0.0009], ["Ga", 0.5027, 0.0, 0.0002], ["Ga", 0.671, 0.3363, 0.9996], ["Ga", 0.8355, 0.6704, 0.0005], ["Ga", 0.8343, 0.1699, 0.9984], ["N", 0.1713, 0.6725, 0.0138], ["N", 0.3366, 0.0032, 0.0134], ["N", 0.1675, 0.1674, 0.0141], ["N", 0.3353, 0.5006, 0.0137], ["N", 0.5011, 0.8343, 0.0142], ["N", 0.5017, 0.3324, 0.0134], ["N", 0.6671, 0.6664, 0.0143], ["N", 0.8329, 0.0034, 0.0138], ["N", 0.6683, 0.1686, 0.0133], ["N", 0.8352, 0.5022, 0.0138], ["N", 0.0036, 0.8363, 0.0138], ["N", 0.0003, 0.3354, 0.0135], ["Ga", 0.1675, 0.6678, 0.0559], ["Ga", 0.3337, 0.0003, 0.0557], ["Ga", 0.1669, 0.1667, 0.056], ["Ga", 0.3337, 0.5001, 0.0558], ["Ga", 0.5001, 0.8334, 0.0561], ["Ga", 0.5003, 0.333, 0.0557], ["Ga", 0.6667, 0.6665, 0.0561], ["Ga", 0.8334, 0.0009, 0.0558], ["Ga", 0.6673, 0.167, 0.0556], ["Ga", 0.8334, 0.5002, 0.0559], ["Ga", 0.0008, 0.8338, 0.0558], ["Ga", 0.9997, 0.3332, 0.0557], ["N", 0.0, 0.5, 0.0698], ["N", 0.1667, 0.8333, 0.0698], ["N", 0.0, 0.0, 0.0698], ["N", 0.1667, 0.3333, 0.0698], ["N", 0.3333, 0.6667, 0.0698], ["N", 0.3333, 0.1667, 0.0698], ["N", 0.5, 0.5, 0.0698], ["N", 0.6667, 0.8333, 0.0698], ["N", 0.5, 0.0, 0.0698], ["N", 0.6667, 0.3333, 0.0698], ["N", 0.8333, 0.6667, 0.0698], ["N", 0.8333, 0.1667, 0.0698], ["Ga", 0.0, 0.5, 0.112], ["Ga", 0.1667, 0.8333, 0.112], ["Ga", 0.0, 0.0, 0.112], ["Ga", 0.1667, 0.3333, 0.112], ["Ga", 0.3333, 0.6667, 0.112], ["Ga", 0.3333, 0.1667, 0.112], ["Ga", 0.5, 0.5, 0.112], ["Ga", 0.6667, 0.8333, 0.112], ["Ga", 0.5, 0.0, 0.112], ["Ga", 0.6667, 0.3333, 0.112], ["Ga", 0.8333, 0.6667, 0.112], ["Ga", 0.8333, 0.1667, 0.112], ["N", 0.1667, 0.6667, 0.1258], ["N", 0.3333, 1.0, 0.1258], ["N", 0.1667, 0.1667, 0.1258], ["N", 0.3333, 0.5, 0.1258], ["N", 0.5, 0.8333, 0.1258], ["N", 0.5, 0.3333, 0.1258], ["N", 0.6667, 0.6667, 0.1258], ["N", 0.8333, 1.0, 0.1258], ["N", 0.6667, 0.1667, 0.1258], ["N", 0.8333, 0.5, 0.1258], ["N", 0.0, 0.8333, 0.1258], ["N", 1.0, 0.3333, 0.1258], ["Ga", 0.1667, 0.6667, 0.1679], ["Ga", 0.3333, 1.0, 0.1679], ["Ga", 0.1667, 0.1667, 0.1679], ["Ga", 0.3333, 0.5, 0.1679], ["Ga", 0.5, 0.8333, 0.1679], ["Ga", 0.5, 0.3333, 0.1679], ["Ga", 0.6667, 0.6667, 0.1679], ["Ga", 0.8333, 1.0, 0.1679], ["Ga", 0.6667, 0.1667, 0.1679], ["Ga", 0.8333, 0.5, 0.1679], ["Ga", 0.0, 0.8333, 0.1679], ["Ga", 1.0, 0.3333, 0.1679], ["N", 0.0, 0.5, 0.1817], ["N", 0.1667, 0.8333, 0.1817], ["N", 0.0, 0.0, 0.1817], ["N", 0.1667, 0.3333, 0.1817], ["N", 0.3333, 0.6667, 0.1817], ["N", 0.3333, 0.1667, 0.1817], ["N", 0.5, 0.5, 0.1817], ["N", 0.6667, 0.8333, 0.1817], ["N", 0.5, 0.0, 0.1817], ["N", 0.6667, 0.3333, 0.1817], ["N", 0.8333, 0.6667, 0.1817], ["N", 0.8333, 0.1667, 0.1817], ["Ga", 0.0, 0.5, 0.2239], ["Ga", 0.1667, 0.8333, 0.2239], ["Ga", 0.0, 0.0, 0.2239], ["Ga", 0.1667, 0.3333, 0.2239], ["Ga", 0.3333, 0.6667, 0.2239], ["Ga", 0.3333, 0.1667, 0.2239], ["Ga", 0.5, 0.5, 0.2239], ["Ga", 0.6667, 0.8333, 0.2239], ["Ga", 0.5, 0.0, 0.2239], ["Ga", 0.6667, 0.3333, 0.2239], ["Ga", 0.8333, 0.6667, 0.2239], ["Ga", 0.8333, 0.1667, 0.2239], ["N", 0.1667, 0.6667, 0.2377], ["N", 0.3333, 1.0, 0.2377], ["N", 0.1667, 0.1667, 0.2377], ["N", 0.3333, 0.5, 0.2377], ["N", 0.5, 0.8333, 0.2377], ["N", 0.5, 0.3333, 0.2377], ["N", 0.6667, 0.6667, 0.2377], ["N", 0.8333, 1.0, 0.2377], ["N", 0.6667, 0.1667, 0.2377], ["N", 0.8333, 0.5, 0.2377], ["N", 0.0, 0.8333, 0.2377], ["N", 1.0, 0.3333, 0.2377], ["H", 0.3333, 1.0, 0.2597], ["H", 0.1667, 0.1667, 0.2597], ["H", 0.3333, 0.5, 0.2597], ["H", 0.5, 0.8333, 0.2597], ["H", 0.6667, 0.6667, 0.2597], ["H", 0.6667, 0.1667, 0.2597], ["H", 0.8333, 0.5, 0.2597], ["H", 0.0, 0.8333, 0.2597], ["H", 1.0, 0.3333, 0.2597], ["O", 0.3439, 0.9137, 0.8574], ["O", 0.4836, 0.0273, 0.7437], ["O", 0.584, 0.2468, 0.8085], ["O", 0.1812, 0.8524, 0.9582], ["P", 0.5529, 0.5657, 0.7817], ["Mg", 0.3295, 0.3346, 0.9405], ["O", 0.2977, 0.6203, 0.6707], ["O", 0.6745, 0.3359, 0.9585], ["O", 0.0066, 0.8449, 0.9112], ["O", 0.1937, 0.1947, 0.6943], ["O", 0.3501, 0.1957, 0.6447], ["Mg", 0.4818, 0.4236, 0.7308], ["Mg", 0.382, 0.6413, 0.7254], ["O", 0.3311, 0.1674, 0.9586], ["P", 0.823, 0.8387, 0.7194], ["Mg", 0.6664, 0.3979, 0.8391], ["O", 0.157, 0.9024, 0.756], ["Mg", 0.8287, 0.6572, 0.8902], ["Mg", 0.3575, 0.6802, 0.8926], ["Mg", 0.9737, 0.7378, 0.7702], ["O", 0.8287, 0.1758, 0.9576], ["O", 0.1239, 0.9962, 0.8605], ["O", 0.1071, 0.7148, 0.8156], ["O", 0.6832, 0.5697, 0.8571], ["Mg", 0.7714, 0.7302, 0.8295], ["Mg", 0.1722, 0.4987, 0.9437], ["Mg", 0.8306, 0.8375, 0.9402], ["Mg", 0.45, 0.2883, 0.7891], ["O", 0.9353, 0.8335, 0.8028], ["O", 0.4294, 0.2304, 0.8604], ["O", 0.2687, 0.5965, 0.8149], ["O", 0.4506, 0.5378, 0.6434], ["Mg", 0.1084, 0.9199, 0.8226], ["Mg", 0.8596, 0.3635, 0.9407], ["O", 0.8265, 0.9863, 0.9127], ["O", 0.1659, 0.8083, 0.6446], ["O", 0.8283, 0.6454, 0.6478], ["Mg", 0.1814, 0.0566, 0.6668], ["P", 0.9937, 0.6084, 0.8363], ["Mg", 0.4966, 0.1614, 0.6661], ["Mg", 0.3609, 0.3428, 0.6772], ["Mg", 0.5008, 0.1663, 0.9474], ["O", 0.0315, 0.5089, 0.8521], ["O", 0.1659, 0.3314, 0.9606], ["O", 0.9638, 0.9054, 0.7022], ["O", 0.0198, 0.108, 0.7606], ["O", 0.9355, 0.1619, 0.8481], ["O", 0.6751, 0.835, 0.6472], ["O", 0.6769, 0.6794, 0.9119], ["Mg", 0.8574, 0.9259, 0.7785], ["O", 0.9653, 0.5631, 0.7611], ["Mg", 0.8495, 0.8275, 0.6619], ["Mg", 0.0664, 0.201, 0.7196], ["Mg", 0.1332, 0.8814, 0.7144], ["O", 0.3457, 0.5066, 0.9121], ["O", 0.999, 0.3742, 0.7961], ["Mg", 0.1729, 0.3437, 0.8935], ["O", 0.0308, 0.3759, 0.9125], ["O", 0.4272, 0.5156, 0.7017], ["Mg", 0.6735, 0.9876, 0.941], ["O", 0.4161, 0.9399, 0.799], ["Mg", 0.5854, 0.1002, 0.7807], ["Mg", 0.1864, 0.0898, 0.768], ["Mg", 0.3191, 0.8662, 0.7608], ["O", 0.863, 0.4562, 0.6941], ["O", 0.9885, 0.4792, 0.6419], ["Mg", 0.666, 0.8408, 0.8871], ["Mg", 0.3771, 0.5355, 0.8341], ["Mg", 0.8373, 0.4011, 0.784], ["O", 0.1237, 0.7177, 0.6989], ["P", 0.5229, 0.2565, 0.8873], ["O", 0.0102, 0.979, 0.6433], ["O", 0.5148, 0.3656, 0.907], ["O", 0.2498, 0.6673, 0.7484], ["Mg", 0.9912, 0.0033, 0.8886], ["Mg", 0.0086, 0.6342, 0.6651], ["Mg", 0.5418, 0.6927, 0.6789], ["Mg", 0.5073, 0.6568, 0.9428], ["O", 0.9914, 0.0041, 0.9609], ["O", 0.6519, 0.7049, 0.7959], ["Mg", 0.9908, 0.1661, 0.9388], ["O", 0.6665, 0.299, 0.8753], ["O", 0.69, 0.1463, 0.693], ["Mg", 0.1601, 0.8555, 0.8819], ["Mg", 0.6601, 0.0035, 0.6627], ["P", 0.3041, 0.543, 0.6447], ["Mg", 0.0185, 0.5279, 0.8944], ["O", 0.8549, 0.521, 0.8201], ["O", 0.4876, 0.9897, 0.6458], ["O", 0.1947, 0.3844, 0.642], ["O", 0.6184, 0.4836, 0.7677], ["O", 0.018, 0.5233, 0.9608], ["Mg", 0.1417, 0.5619, 0.7823], ["Mg", 0.3324, 0.7856, 0.8256], ["Mg", 0.6829, 0.5093, 0.941], ["O", 0.4656, 0.5797, 0.7579], ["Mg", 0.9447, 0.2359, 0.7667], ["O", 0.6689, 0.0124, 0.8559], ["Mg", 0.2389, 0.1879, 0.8477], ["O", 0.3656, 0.2379, 0.7515], ["O", 0.4943, 0.8233, 0.6989], ["Mg", 0.4148, 0.0749, 0.8275], ["O", 0.7219, 0.726, 0.6979], ["O", 0.458, 0.4607, 0.806], ["O", 0.2673, 0.1147, 0.8092], ["O", 0.7806, 0.0115, 0.8075], ["O", 0.6626, 0.8263, 0.9612], ["O", 0.4854, 0.6746, 0.864], ["Mg", 0.0056, 0.6888, 0.9414], ["Mg", 0.0556, 0.5564, 0.7245], ["Mg", 0.4196, 0.1424, 0.7229], ["O", 0.1457, 0.1707, 0.9117], ["O", 0.8425, 0.7807, 0.7477], ["O", 0.5055, 0.4914, 0.9599], ["P", 0.8001, 0.0279, 0.8404], ["O", 0.5122, 0.859, 0.91], ["O", 0.8375, 0.6769, 0.9609], ["O", 0.8633, 0.5301, 0.9145], ["Mg", 0.5295, 0.5434, 0.8858], ["O", 0.5248, 0.3229, 0.6967], ["Mg", 0.069, 0.3637, 0.8328], ["O", 0.2273, 0.3582, 0.8526], ["Mg", 0.1491, 0.011, 0.9407], ["O", 0.341, 0.6671, 0.9598], ["Mg", 0.3116, 0.8333, 0.6762], ["Mg", 0.5141, 0.9896, 0.8808], ["Mg", 0.7057, 0.4638, 0.6761], ["Mg", 0.6098, 0.9909, 0.7211], ["O", 0.3095, 0.0097, 0.6918], ["O", 0.6655, 0.3208, 0.6452], ["Mg", 0.8385, 0.3142, 0.6623], ["O", 0.7737, 0.9435, 0.7267], ["O", 0.0064, 0.3369, 0.7277], ["O", 0.5053, 0.9997, 0.9595], ["O", 0.7594, 0.2253, 0.7607], ["Mg", 0.3393, 0.8281, 0.9415], ["O", 0.4728, 0.1198, 0.905], ["O", 0.9814, 0.6994, 0.8601], ["O", 0.8246, 0.1512, 0.6428], ["O", 0.1966, 0.7053, 0.9057], ["Mg", 0.8089, 0.2964, 0.7208], ["O", 0.8115, 0.8998, 0.8535]]}, "structure_after_r2scan": {"lattice_angstrom": [[9.567, 5.524, 0.0], [-9.567, 5.524, 0.0], [0.0, 0.0, 46.396]], "sites_fractional": [["Ga", 0.0019, 0.4982, 0.6043], ["Ga", 0.166, 0.8337, 0.606], ["Ga", 0.0023, 0.9991, 0.6044], ["Ga", 0.1679, 0.333, 0.6029], ["Ga", 0.3327, 0.6665, 0.6026], ["Ga", 0.3366, 0.1691, 0.6059], ["Ga", 0.5027, 0.5033, 0.6023], ["Ga", 0.6708, 0.8351, 0.6058], ["Ga", 0.4979, 0.9984, 0.6056], ["Ga", 0.6683, 0.3316, 0.606], ["Ga", 0.8353, 0.6596, 0.6062], ["Ga", 0.8365, 0.1664, 0.6044], ["N", 0.1691, 0.6683, 0.5908], ["N", 0.3331, 0.0008, 0.5914], ["N", 0.1702, 0.1684, 0.5911], ["N", 0.3345, 0.5009, 0.5902], ["N", 0.5019, 0.8317, 0.5918], ["N", 0.5028, 0.3362, 0.5916], ["N", 0.6706, 0.6682, 0.5919], ["N", 0.8346, 0.9985, 0.5906], ["N", 0.6654, 0.1643, 0.591], ["N", 0.8331, 0.4964, 0.5907], ["N", 0.9983, 0.8282, 0.5908], ["N", 0.0036, 0.3326, 0.5901], ["Ga", 0.1663, 0.6673, 0.5488], ["Ga", 0.3332, 0.9999, 0.5494], ["Ga", 0.1672, 0.1665, 0.5488], ["Ga", 0.3331, 0.5001, 0.548], ["Ga", 0.501, 0.8341, 0.549], ["Ga", 0.5006, 0.3329, 0.5491], ["Ga", 0.6688, 0.668, 0.5492], ["Ga", 0.8336, 0.9999, 0.5489], ["Ga", 0.6663, 0.1665, 0.5492], ["Ga", 0.8327, 0.4996, 0.549], ["Ga", 0.9997, 0.8321, 0.5492], ["Ga", 0.0001, 0.3331, 0.5485], ["N", 0.0, 0.5, 0.535], ["N", 0.1667, 0.8333, 0.535], ["N", 0.0, 0.0, 0.535], ["N", 0.1667, 0.3333, 0.535], ["N", 0.3333, 0.6667, 0.535], ["N", 0.3333, 0.1667, 0.535], ["N", 0.5, 0.5, 0.535], ["N", 0.6667, 0.8333, 0.535], ["N", 0.5, 0.0, 0.535], ["N", 0.6667, 0.3333, 0.535], ["N", 0.8333, 0.6667, 0.535], ["N", 0.8333, 0.1667, 0.535], ["Ga", 0.0, 0.5, 0.4928], ["Ga", 0.1667, 0.8333, 0.4928], ["Ga", 0.0, 0.0, 0.4928], ["Ga", 0.1667, 0.3333, 0.4928], ["Ga", 0.3333, 0.6667, 0.4928], ["Ga", 0.3333, 0.1667, 0.4928], ["Ga", 0.5, 0.5, 0.4928], ["Ga", 0.6667, 0.8333, 0.4928], ["Ga", 0.5, 0.0, 0.4928], ["Ga", 0.6667, 0.3333, 0.4928], ["Ga", 0.8333, 0.6667, 0.4928], ["Ga", 0.8333, 0.1667, 0.4928], ["N", 0.1667, 0.6667, 0.479], ["N", 0.3333, 1.0, 0.479], ["N", 0.1667, 0.1667, 0.479], ["N", 0.3333, 0.5, 0.479], ["N", 0.5, 0.8333, 0.479], ["N", 0.5, 0.3333, 0.479], ["N", 0.6667, 0.6667, 0.479], ["N", 0.8333, 1.0, 0.479], ["N", 0.6667, 0.1667, 0.479], ["N", 0.8333, 0.5, 0.479], ["N", 0.0, 0.8333, 0.479], ["N", 1.0, 0.3333, 0.479], ["Ga", 0.1667, 0.6667, 0.4368], ["Ga", 0.3333, 1.0, 0.4368], ["Ga", 0.1667, 0.1667, 0.4368], ["Ga", 0.3333, 0.5, 0.4368], ["Ga", 0.5, 0.8333, 0.4368], ["Ga", 0.5, 0.3333, 0.4368], ["Ga", 0.6667, 0.6667, 0.4368], ["Ga", 0.8333, 1.0, 0.4368], ["Ga", 0.6667, 0.1667, 0.4368], ["Ga", 0.8333, 0.5, 0.4368], ["Ga", 0.0, 0.8333, 0.4368], ["Ga", 1.0, 0.3333, 0.4368], ["N", 0.0, 0.5, 0.423], ["N", 0.1667, 0.8333, 0.423], ["N", 0.0, 0.0, 0.423], ["N", 0.1667, 0.3333, 0.423], ["N", 0.3333, 0.6667, 0.423], ["N", 0.3333, 0.1667, 0.423], ["N", 0.5, 0.5, 0.423], ["N", 0.6667, 0.8333, 0.423], ["N", 0.5, 0.0, 0.423], ["N", 0.6667, 0.3333, 0.423], ["N", 0.8333, 0.6667, 0.423], ["N", 0.8333, 0.1667, 0.423], ["Ga", 0.0, 0.5, 0.3808], ["Ga", 0.1667, 0.8333, 0.3808], ["Ga", 0.0, 0.0, 0.3808], ["Ga", 0.1667, 0.3333, 0.3808], ["Ga", 0.3333, 0.6667, 0.3808], ["Ga", 0.3333, 0.1667, 0.3808], ["Ga", 0.5, 0.5, 0.3808], ["Ga", 0.6667, 0.8333, 0.3808], ["Ga", 0.5, 0.0, 0.3808], ["Ga", 0.6667, 0.3333, 0.3808], ["Ga", 0.8333, 0.6667, 0.3808], ["Ga", 0.8333, 0.1667, 0.3808], ["N", 0.1667, 0.6667, 0.367], ["N", 0.3333, 1.0, 0.367], ["N", 0.1667, 0.1667, 0.367], ["N", 0.3333, 0.5, 0.367], ["N", 0.5, 0.8333, 0.367], ["N", 0.5, 0.3333, 0.367], ["N", 0.6667, 0.6667, 0.367], ["N", 0.8333, 1.0, 0.367], ["N", 0.6667, 0.1667, 0.367], ["N", 0.8333, 0.5, 0.367], ["N", 0.0, 0.8333, 0.367], ["N", 1.0, 0.3333, 0.367], ["H", 0.3333, 1.0, 0.345], ["H", 0.1667, 0.1667, 0.345], ["H", 0.3333, 0.5, 0.345], ["H", 0.5, 0.8333, 0.345], ["H", 0.6667, 0.6667, 0.345], ["H", 0.6667, 0.1667, 0.345], ["H", 0.8333, 0.5, 0.345], ["H", 0.0, 0.8333, 0.345], ["H", 1.0, 0.3333, 0.345], ["Ga", 0.0031, 0.5056, 0.0006], ["Ga", 0.169, 0.838, 0.9992], ["Ga", 0.9974, 0.0012, 0.0006], ["Ga", 0.1654, 0.3332, 0.0003], ["Ga", 0.3344, 0.6674, 0.0005], ["Ga", 0.3306, 0.1674, 0.9998], ["Ga", 0.5005, 0.4989, 0.0], ["Ga", 0.6658, 0.8323, 0.001], ["Ga", 0.5009, 0.9995, 0.0003], ["Ga", 0.6692, 0.3359, 0.9998], ["Ga", 0.8338, 0.6696, 0.0006], ["Ga", 0.8324, 0.1692, 0.9987], ["N", 0.1699, 0.672, 0.014], ["N", 0.3351, 0.0029, 0.0135], ["N", 0.1661, 0.1672, 0.0142], ["N", 0.3339, 0.5001, 0.0139], ["N", 0.4997, 0.8339, 0.0143], ["N", 0.5002, 0.3321, 0.0135], ["N", 0.6657, 0.6658, 0.0144], ["N", 0.8313, 0.0027, 0.0139], ["N", 0.6668, 0.1682, 0.0135], ["N", 0.8339, 0.5017, 0.0139], ["N", 0.0021, 0.8358, 0.0139], ["N", 0.9988, 0.3349, 0.0136], ["Ga", 0.1673, 0.6678, 0.0558], ["Ga", 0.3334, 0.0003, 0.0557], ["Ga", 0.1668, 0.1668, 0.056], ["Ga", 0.3335, 0.5, 0.0558], ["Ga", 0.4999, 0.8334, 0.0561], ["Ga", 0.5001, 0.3331, 0.0557], ["Ga", 0.6665, 0.6664, 0.0561], ["Ga", 0.8331, 0.0008, 0.0558], ["Ga", 0.667, 0.1669, 0.0556], ["Ga", 0.8333, 0.5001, 0.0559], ["Ga", 0.0006, 0.8337, 0.0558], ["Ga", 0.9996, 0.3332, 0.0556], ["N", 0.0, 0.5, 0.0698], ["N", 0.1667, 0.8333, 0.0698], ["N", 0.0, 0.0, 0.0698], ["N", 0.1667, 0.3333, 0.0698], ["N", 0.3333, 0.6667, 0.0698], ["N", 0.3333, 0.1667, 0.0698], ["N", 0.5, 0.5, 0.0698], ["N", 0.6667, 0.8333, 0.0698], ["N", 0.5, 0.0, 0.0698], ["N", 0.6667, 0.3333, 0.0698], ["N", 0.8333, 0.6667, 0.0698], ["N", 0.8333, 0.1667, 0.0698], ["Ga", 0.0, 0.5, 0.112], ["Ga", 0.1667, 0.8333, 0.112], ["Ga", 0.0, 0.0, 0.112], ["Ga", 0.1667, 0.3333, 0.112], ["Ga", 0.3333, 0.6667, 0.112], ["Ga", 0.3333, 0.1667, 0.112], ["Ga", 0.5, 0.5, 0.112], ["Ga", 0.6667, 0.8333, 0.112], ["Ga", 0.5, 0.0, 0.112], ["Ga", 0.6667, 0.3333, 0.112], ["Ga", 0.8333, 0.6667, 0.112], ["Ga", 0.8333, 0.1667, 0.112], ["N", 0.1667, 0.6667, 0.1258], ["N", 0.3333, 1.0, 0.1258], ["N", 0.1667, 0.1667, 0.1258], ["N", 0.3333, 0.5, 0.1258], ["N", 0.5, 0.8333, 0.1258], ["N", 0.5, 0.3333, 0.1258], ["N", 0.6667, 0.6667, 0.1258], ["N", 0.8333, 1.0, 0.1258], ["N", 0.6667, 0.1667, 0.1258], ["N", 0.8333, 0.5, 0.1258], ["N", 0.0, 0.8333, 0.1258], ["N", 1.0, 0.3333, 0.1258], ["Ga", 0.1667, 0.6667, 0.1679], ["Ga", 0.3333, 1.0, 0.1679], ["Ga", 0.1667, 0.1667, 0.1679], ["Ga", 0.3333, 0.5, 0.1679], ["Ga", 0.5, 0.8333, 0.1679], ["Ga", 0.5, 0.3333, 0.1679], ["Ga", 0.6667, 0.6667, 0.1679], ["Ga", 0.8333, 1.0, 0.1679], ["Ga", 0.6667, 0.1667, 0.1679], ["Ga", 0.8333, 0.5, 0.1679], ["Ga", 0.0, 0.8333, 0.1679], ["Ga", 1.0, 0.3333, 0.1679], ["N", 0.0, 0.5, 0.1817], ["N", 0.1667, 0.8333, 0.1817], ["N", 0.0, 0.0, 0.1817], ["N", 0.1667, 0.3333, 0.1817], ["N", 0.3333, 0.6667, 0.1817], ["N", 0.3333, 0.1667, 0.1817], ["N", 0.5, 0.5, 0.1817], ["N", 0.6667, 0.8333, 0.1817], ["N", 0.5, 0.0, 0.1817], ["N", 0.6667, 0.3333, 0.1817], ["N", 0.8333, 0.6667, 0.1817], ["N", 0.8333, 0.1667, 0.1817], ["Ga", 0.0, 0.5, 0.2239], ["Ga", 0.1667, 0.8333, 0.2239], ["Ga", 0.0, 0.0, 0.2239], ["Ga", 0.1667, 0.3333, 0.2239], ["Ga", 0.3333, 0.6667, 0.2239], ["Ga", 0.3333, 0.1667, 0.2239], ["Ga", 0.5, 0.5, 0.2239], ["Ga", 0.6667, 0.8333, 0.2239], ["Ga", 0.5, 0.0, 0.2239], ["Ga", 0.6667, 0.3333, 0.2239], ["Ga", 0.8333, 0.6667, 0.2239], ["Ga", 0.8333, 0.1667, 0.2239], ["N", 0.1667, 0.6667, 0.2377], ["N", 0.3333, 1.0, 0.2377], ["N", 0.1667, 0.1667, 0.2377], ["N", 0.3333, 0.5, 0.2377], ["N", 0.5, 0.8333, 0.2377], ["N", 0.5, 0.3333, 0.2377], ["N", 0.6667, 0.6667, 0.2377], ["N", 0.8333, 1.0, 0.2377], ["N", 0.6667, 0.1667, 0.2377], ["N", 0.8333, 0.5, 0.2377], ["N", 0.0, 0.8333, 0.2377], ["N", 1.0, 0.3333, 0.2377], ["H", 0.3333, 1.0, 0.2597], ["H", 0.1667, 0.1667, 0.2597], ["H", 0.3333, 0.5, 0.2597], ["H", 0.5, 0.8333, 0.2597], ["H", 0.6667, 0.6667, 0.2597], ["H", 0.6667, 0.1667, 0.2597], ["H", 0.8333, 0.5, 0.2597], ["H", 0.0, 0.8333, 0.2597], ["H", 1.0, 0.3333, 0.2597], ["O", 0.3366, 0.9079, 0.8587], ["O", 0.4706, 0.0213, 0.7442], ["O", 0.566, 0.2435, 0.8091], ["O", 0.1776, 0.8503, 0.9587], ["P", 0.5433, 0.565, 0.7781], ["Mg", 0.3253, 0.3328, 0.94], ["O", 0.327, 0.6394, 0.6463], ["O", 0.6708, 0.3346, 0.959], ["O", 0.0018, 0.8425, 0.9118], ["O", 0.1697, 0.1394, 0.6975], ["O", 0.3465, 0.1761, 0.6454], ["Mg", 0.4947, 0.4093, 0.7328], ["Mg", 0.3675, 0.6459, 0.7251], ["O", 0.3276, 0.1662, 0.9589], ["P", 0.8146, 0.8103, 0.7153], ["Mg", 0.6619, 0.3958, 0.8382], ["O", 0.1468, 0.8965, 0.7549], ["Mg", 0.8173, 0.6486, 0.8891], ["Mg", 0.3492, 0.6771, 0.8921], ["Mg", 0.9613, 0.7317, 0.769], ["O", 0.8252, 0.1734, 0.9581], ["O", 0.1124, 0.9865, 0.8602], ["O", 0.0997, 0.7141, 0.8164], ["O", 0.6703, 0.564, 0.8556], ["Mg", 0.7488, 0.7236, 0.8279], ["Mg", 0.169, 0.498, 0.943], ["Mg", 0.8278, 0.8343, 0.9402], ["Mg", 0.4279, 0.2817, 0.791], ["O", 0.9168, 0.8189, 0.8024], ["O", 0.4122, 0.22, 0.8612], ["O", 0.2637, 0.5993, 0.8146], ["O", 0.4806, 0.5316, 0.6437], ["Mg", 0.0915, 0.9132, 0.8218], ["Mg", 0.8559, 0.3618, 0.9406], ["O", 0.8204, 0.9809, 0.9132], ["O", 0.162, 0.8274, 0.6454], ["O", 0.8298, 0.6471, 0.6467], ["Mg", 0.178, 0.0156, 0.6638], ["P", 0.9882, 0.6017, 0.8364], ["Mg", 0.5051, 0.1551, 0.666], ["Mg", 0.3264, 0.2841, 0.6778], ["Mg", 0.4977, 0.1653, 0.9473], ["O", 0.028, 0.5018, 0.8515], ["O", 0.1626, 0.3306, 0.9608], ["O", 0.9491, 0.8412, 0.6983], ["O", 0.9971, 0.091, 0.7595], ["O", 0.9344, 0.1541, 0.8492], ["O", 0.6877, 0.8465, 0.6467], ["O", 0.6695, 0.6728, 0.9117], ["Mg", 0.8434, 0.9163, 0.7789], ["O", 0.9613, 0.5601, 0.7604], ["Mg", 0.8576, 0.8309, 0.6586], ["Mg", 0.0205, 0.1512, 0.7165], ["Mg", 0.1381, 0.8619, 0.7133], ["O", 0.3375, 0.5044, 0.9124], ["O", 0.9966, 0.3684, 0.7948], ["Mg", 0.1654, 0.3415, 0.8931], ["O", 0.0231, 0.3727, 0.9126], ["O", 0.3628, 0.5074, 0.6885], ["Mg", 0.6699, 0.9849, 0.9409], ["O", 0.4059, 0.9422, 0.8], ["Mg", 0.5726, 0.1027, 0.7807], ["Mg", 0.1725, 0.085, 0.7658], ["Mg", 0.3088, 0.8642, 0.7629], ["O", 0.8503, 0.4536, 0.6952], ["O", 0.9985, 0.4895, 0.6427], ["Mg", 0.6588, 0.8358, 0.8874], ["Mg", 0.3703, 0.5359, 0.8331], ["Mg", 0.8363, 0.3997, 0.7836], ["O", 0.1367, 0.6998, 0.6966], ["P", 0.5127, 0.2524, 0.8869], ["O", 0.0134, 0.9897, 0.6428], ["O", 0.5056, 0.3615, 0.9068], ["O", 0.2468, 0.6692, 0.7501], ["Mg", 0.9843, 0.9975, 0.8887], ["Mg", 0.0074, 0.6426, 0.664], ["Mg", 0.5624, 0.7175, 0.6758], ["Mg", 0.5025, 0.6549, 0.9424], ["O", 0.9887, 0.0028, 0.9613], ["O", 0.6326, 0.7072, 0.7922], ["Mg", 0.9866, 0.164, 0.9388], ["O", 0.6558, 0.2973, 0.8743], ["O", 0.6668, 0.1375, 0.692], ["Mg", 0.1517, 0.8496, 0.8816], ["Mg", 0.6769, 0.0183, 0.6604], ["P", 0.3369, 0.5103, 0.6553], ["Mg", 0.0094, 0.5236, 0.8937], ["O", 0.8502, 0.5124, 0.82], ["O", 0.4924, 0.9843, 0.6452], ["O", 0.2177, 0.3684, 0.6455], ["O", 0.6191, 0.486, 0.7681], ["O", 0.0141, 0.5208, 0.9611], ["Mg", 0.1368, 0.5596, 0.7824], ["Mg", 0.3244, 0.7857, 0.8258], ["Mg", 0.6792, 0.5077, 0.9406], ["O", 0.4663, 0.5681, 0.7499], ["Mg", 0.9366, 0.231, 0.7649], ["O", 0.6684, 0.0111, 0.8575], ["Mg", 0.2227, 0.1801, 0.848], ["O", 0.361, 0.2326, 0.7521], ["O", 0.4736, 0.8022, 0.6977], ["Mg", 0.4002, 0.0716, 0.8285], ["O", 0.6943, 0.6826, 0.6987], ["O", 0.4388, 0.4638, 0.8014], ["O", 0.2497, 0.11, 0.8089], ["O", 0.7754, 0.0054, 0.8087], ["O", 0.659, 0.8236, 0.9615], ["O", 0.4787, 0.6716, 0.864], ["Mg", 0.0026, 0.6869, 0.9409], ["Mg", 0.0362, 0.5393, 0.7226], ["Mg", 0.3993, 0.1283, 0.723], ["O", 0.1399, 0.1687, 0.9115], ["O", 0.828, 0.7786, 0.7466], ["O", 0.5015, 0.4902, 0.96], ["P", 0.7961, 0.0222, 0.8414], ["O", 0.5049, 0.8534, 0.9106], ["O", 0.8343, 0.6744, 0.9612], ["O", 0.8548, 0.5258, 0.9147], ["Mg", 0.5193, 0.5381, 0.8852], ["O", 0.508, 0.3239, 0.697], ["Mg", 0.0601, 0.3539, 0.8322], ["O", 0.223, 0.3573, 0.8523], ["Mg", 0.1453, 0.0086, 0.9406], ["O", 0.3373, 0.6657, 0.9603], ["Mg", 0.3171, 0.8303, 0.6725], ["Mg", 0.5089, 0.9856, 0.8809], ["Mg", 0.698, 0.4725, 0.6756], ["Mg", 0.5753, 0.9786, 0.7178], ["O", 0.3165, 0.9958, 0.6916], ["O", 0.6661, 0.3251, 0.6457], ["Mg", 0.8438, 0.33, 0.6614], ["O", 0.789, 0.9356, 0.7127], ["O", 0.9851, 0.3116, 0.7244], ["O", 0.5019, 0.9985, 0.9598], ["O", 0.75, 0.2246, 0.7609], ["Mg", 0.3355, 0.8259, 0.9415], ["O", 0.4706, 0.1185, 0.9053], ["O", 0.9728, 0.6847, 0.8616], ["O", 0.8369, 0.1693, 0.643], ["O", 0.1879, 0.6987, 0.9068], ["Mg", 0.7912, 0.2832, 0.7199], ["O", 0.8033, 0.8912, 0.8541]]}, "definitions": "The barrier for holes is the channel's valence edge less the insulator's, and that for electrons is the insulator's conduction edge less the channel's. By our own rule, the glass's valence edge passes over one filled level for every 20 anions, which in oxides usually puts it 0.2 to 0.7 eV under the highest, and with nitrogen can put it further. Its conduction edge passes over up to as many empty levels that are spread over fewer than ten atoms.", "run_times": ["r²SCAN and HSE06 on the channel's crystal (4 atoms): 11 s on 16 vCPUs (Intel Xeon).", "melt, quench and vibrations of the glass with PET-MAD, 6 runs (129 atoms): 1,423 to 2,950 s each on 4 vCPUs (AMD EPYC, Intel Xeon).", "r²SCAN relaxation of the glass in the DFT code, 6 runs (129 atoms): 160 to 413 s each on 16 vCPUs (Intel Xeon).", "levels of the glass in the DFT code, once with HSE06 and twice with dielectric-dependent PBE0, 6 runs (129 atoms): 601 to 779 s each on 16 vCPUs (Intel Xeon).", "melt and quench of the insulator on the channel with PET-MAD, 10 runs (310 atoms): 1,066 to 3,032 s each on 16 vCPUs (AMD EPYC, Intel Xeon).", "r²SCAN relaxation of the stack in the DFT code, 10 runs (400 atoms): 438 to 1,544 s each on 16 vCPUs (Intel Xeon)."]}